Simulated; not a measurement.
{"reaction": "[Ru(NO₃)(H₂O)₅]⁺ + NO₃⁻ ⇌ [Ru(NO₃)₂(H₂O)₄] + H₂O", "what": "Binding of NO₃⁻, to give Ru(II) with 2 × nitrate, at a net charge of 0", "ligand": {"name": "nitrate", "as_a_neutral_molecule": "HNO₃", "SMILES_without_its_movable_protons,_and_with_its_donors_numbered": "[O-:1][N+]([O-:2])=[O:3]"}, "about": "An equilibrium in water at 25 °C and infinite dilution, of the sort that decides what wet etches, cleans and polishes dissolve and keep in solution. A complex here has one central atom, and is given in its lowest form found, with whatever number of bound waters that has. Ions and ligands are crossed to fill series, so many of these species would really precipitate, polymerise or react further, or form too slowly to be seen, and none of that is considered.", "series": ["Binding of NO₃⁻, to give M(II) with 2 × nitrate, at a net charge of 0", "Binding of L, with a charge of −1, to give Ru(II) with 2 × L, at a net charge of 0", "Binding of NO₃⁻, to give Ru(II) with n × nitrate, at a net charge of +2 − n"], "method": {"solvent": "There are two models of the water, both inside a continuum. The fuller one gives each solute 12 explicit outer waters, beyond any that are bound to its centre. The other has no outer waters. The continuum has no hydrogen bonds, and hydrates small or highly charged ions too weakly, so without outer waters a reaction that neutralises charge is often too favourable by many powers of ten.", "structures": "The learned potential OrbMol-v2, with a cheap continuum and corrections from DFT, searched the number of bound waters, the donors, the protons' places, the shape and the conformation. The lowest forms were then relaxed in B3LYP-D4 by PySCF, in C-PCM water with SMD's radii, with def2-SVP on H to F, def2-TZVP on heavier atoms (less the main groups' f functions), and diffuse functions on N, chalcogens and halogens. They were ranked by their free energy in ωB97M-V, the main method, less 8 kJ/mol for each bound water, which is our estimate of its gain from outer waters. The lowest was given outer waters, as were any close second and any likely form with one or two more bound waters, which may last only among outer ones. The lowest of those was then taken, by that method and the potential's vibrations, or by DFT's own where those were in doubt. It's used in every method. The model with no outer waters uses the form from which that cluster was begun, which needn't be its own lowest. Except under its clusters, a species is described below as it is with no outer waters.", "outer_waters": "The learned potential searched about 250 arrangements of the outer waters on that form, and B3LYP-D4 relaxed the whole of the likeliest cluster in which the solute keeps its protons and ligands. Its vibrations are from one-sided differences of DFT's forces, less the potential's estimate of their anharmonic error. A solute X has the chemical potential of X(H₂O)₁₂, less that of (H₂O)₁₂ at a twelfth of the liquid's concentration. One minimum so stands for the liquid's many arrangements. Bound waters may come off as it relaxes, which leaves more than 12 outer ones, and those further ones are subtracted at water's own chemical potential. The solute's conformation isn't searched again among the waters, so it may keep an inner hydrogen bond that they would really open. A free ligand, or an ion with only water's ligands, usually has the mean of two or three independent searches. Any CCSD(T) value with outer waters is ωB97M-V's, plus what CCSD(T) changes in the reaction without them, in which each proton is for this counted as H₃O⁺ less H₂O. There is none if a species has another form among the waters.", "free_energies": "All methods share the terms for nuclear motion: a rigid rotor with B3LYP-D4's unscaled harmonic vibrations, from differences of its forces, with Grimme's free-rotor entropy for modes under about 100 cm⁻¹. Small imaginary wavenumbers, which waters' nearly free turns often give, count as real. The terms include the spin's multiplicity and the symmetry number, which for a complex and its clusters is that of its donors on the nearest ideal polyhedron, halved if it's chiral and its ligand isn't. A linear complex has the whole molecule's, if that is larger. Other forms, conformers and orbital degeneracy aren't counted. Solutes are at 1 mol/L, and water is the pure liquid.", "energies": "Final energies are single points by PySCF, in the def2-TZVPD basis with density fitting, in SMD's continuum of water at 25 °C, with SMD18's radii for Br and I and at least 2 Å for each metal. Elements past Kr have def2's scalar-relativistic core potentials, and there is no other relativity, no spin–orbit coupling and no counterpoise correction. The second continuum is C-PCM, with 1.2 times the van der Waals radii (1.32 Å for H, and at least 2.4 Å for metals) and no surface tensions. The values in a vacuum are on the same structures. There most ions with two or more negative charges don't bind their last electrons, which only the basis holds in. CCSD(T) is a composite estimate of its basis limit in a vacuum, with ωB97M-V's solvation energy added: Hartree–Fock in quadruple zeta, MP2's correlation extrapolated from triple and quadruple zeta (both by PySCF), and Psi4's DLPNO-CCSD(T) less its local MP2 in triple zeta, with its normal cut-offs, but for a tight one on pairs and looser ones on triples. The bases are jun-cc-pV(n+d)Z for H, B to F and Al to Cl, cc-pwCVnZ for the d block, and aug-cc-pwCVnZ less its highest diffuse shell for the heavier p block, with core potentials from Cu on. The d block's outer cores and the heavier p block's d shells are correlated, and other cores are frozen. On 14 small reactions of ours, the local approximation was 0.014 eV (0.6% of their mean size) from canonical CCSD(T) on average, and at most 0.04 eV (3%), and bound every complex a little too weakly. ", "water": "With outer waters, a water molecule's chemical potential is the step from (H₂O)₁₂ to (H₂O)₁₃, by the means of about 16 searches of each. Without them, it's that of one molecule in the continuum, at 55.34 mol/L.", "properties": "Charges, spins and Wiberg's bond orders are of ωB97M-V's orbitals in SMD, in intrinsic atomic orbitals that are built on the free atoms' Hartree–Fock orbitals. The frontier levels are that calculation's too, where the lowest empty one is often a diffuse state, and the dipole is about the centre of mass.", "tests": "Of 464 species that were searched again with twice the starts, 13 came out over 14 kJ/mol lower with outer waters, which is 2.5 powers of ten in a constant, and 13 as much higher. The largest fall was 25 kJ/mol. Of 925 searches of outer waters on ions that had several, 1 ended over 25 kJ/mol above their middle one, or the lower of two. Such a stray is left out, but wouldn't be noticed in a complex with a ligand, which nearly always has only one. In 189 reactions with no outer waters, ωB97M-V/def2-QZVPPD was 2.9 kJ/mol from the main method on average (4.2% of their free energies' mean size). In 189 reactions with no outer waters, ωB97M-V by Psi4 was 0.9 kJ/mol from the main method on average (1.3% of their free energies' mean size).", "runs": "The runs below include those on rival forms, whose warnings needn't apply to the forms that are used."}, "results": [{"model": "with 12 outer waters", "equation": "[Ru(NO₃)(H₂O)₅]⁺ + NO₃⁻ ⇌ [Ru(NO₃)₂(H₂O)₄] + H₂O", "known_error": "Against 553 binding constants that were measured, or follow from measured constants, ωB97M-V's values with 12 outer waters were 2.5 powers of ten off on average (50% of their mean size), with a mean error of +1.8. The other methods' average misses were: PBE0-D3(BJ) 3.3, r²SCAN-D4 2.9, CCSD(T) 2.5 (on 131). Between like-charged cases that differ only in the ion or the ligand, the 2741 changes were off by 67% of their measured mean size, and 92% of the 1754 of a power of ten or more had the right sign. Within one oxidation state, the 2708 changes were off by 67% of their measured mean size, and 92% of the 1736 of a power of ten or more had the right sign. The check of ωB97M-V, whose marks were 2 powers of ten, 50% and 85%, was missed. For the 270 with a ligand that we class, like this one, as binding by one donor, the mean error was +0.3, with a standard deviation of 1.9. For the 47 with this case's charges, the mean error was +0.0, with a standard deviation of 2.1. For the 27 with this ligand, the mean error was +0.6, with a standard deviation of 1.5. Too few have this ion to give an error for those.", "scatter": "Independent searches of one solute's outer waters scatter by about 6 kJ/mol, which here is a standard deviation of about 1.5 in the value.", "log₁₀ K of binding": {"ωB97M-V": -1.0, "PBE0-D3(BJ)": 0.6, "r²SCAN-D4": 2.2, "CCSD(T)": 0.1}, "agreement": "The 4 methods differ in sign, and span 3.2, or 320% of ωB97M-V's value. They share the structures and the model of the water, whose errors aren't in that spread."}, {"model": "with no outer waters", "equation": "[Ru(NO₃)(H₂O)₅]⁺ + NO₃⁻ ⇌ [Ru(NO₃)₂(H₂O)₄] + H₂O", "known_error": "Against 553 binding constants that were measured, or follow from measured constants, ωB97M-V's values with no outer waters were 9.3 powers of ten off on average (185% of their mean size), with a mean error of +9.3. The other methods' average misses were: PBE0-D3(BJ) 10.0, r²SCAN-D4 10.1, LC-ωPBE-D3(BJ) 10.4, CCSD(T) 9.1 (on 188). Between like-charged cases that differ only in the ion or the ligand, the 2741 changes were off by 121% of their measured mean size, and 93% of the 1754 of a power of ten or more had the right sign. Within one oxidation state, the 2708 changes were off by 120% of their measured mean size, and 93% of the 1736 of a power of ten or more had the right sign. The check of ωB97M-V, whose marks were 2 powers of ten, 50% and 85%, was missed. For the 270 with a ligand that we class, like this one, as binding by one donor, the mean error was +6.9, with a standard deviation of 5.1. For the 47 with this case's charges, the mean error was +7.4, with a standard deviation of 4.2. For the 27 with this ligand, the mean error was +2.0, with a standard deviation of 1.7. Too few have this ion to give an error for those.", "log₁₀ K of binding": {"ωB97M-V": 1.2, "PBE0-D3(BJ)": 2.6, "r²SCAN-D4": 5.1, "LC-ωPBE-D3(BJ)": 0.8, "CCSD(T)": 2.3}, "agreement": "The 5 methods agree in sign, and span 4.3, or 358% of ωB97M-V's value. They share the structures and the model of the water, whose errors aren't in that spread.", "in_another_continuum": {"ωB97M-V in C-PCM": 3.1}}], "free_energy's_parts_kJ_per_mol": {"ωB97M-V energy in a vacuum": -471.1, "ωB97M-V SMD solvation": 446.5, "B3LYP-D4 nuclear motion, with spin and symmetry": 17.9, "total with no outer waters": -6.8, "ωB97M-V change to the model with outer waters": 12.2, "total with 12 outer waters": 5.5}, "species": [{"species": "[Ru(NO₃)(H₂O)₅]⁺", "spin": "singlet", "spins_tried": ["singlet"], "coordination_number": 6, "shape": "octahedral", "opposite_each_other": ["H₂O and H₂O", "H₂O and H₂O", "H₂O and O of NO₃"], "bonds_to_the_centre": [{"donor": "O of NO₃", "B3LYP-D4_lengths_Å": [2.075], "ωB97M-V_bond_orders": [0.35]}, {"donor": "H₂O", "B3LYP-D4_lengths_Å": [2.134, 2.135, 2.136, 2.138, 2.139], "ωB97M-V_bond_orders": [0.3, 0.29, 0.3, 0.29, 0.28]}], "ωB97M-V_charges_e": {"Ru": 0.93, "NO₃": -0.76, "H₂O, on average": 0.17}, "most_positive_proton": {"on": "O", "ωB97M-V_charge_e": 0.436, "B3LYP-D4_bond_length_Å": 0.972}, "ωB97M-V_levels_eV": {"highest filled": -8.237, "lowest empty": 0.45}, "ωB97M-V_dipole_D": 16.44, "ωB97M-V_SMD_solvation_energy_kJ_per_mol": -381.6, "CCSD_T1_diagnostic": 0.0159, "B3LYP-D4_zero_point_energy_kJ_per_mol": 374.6, "symmetry_number": 4, "searched": {"relaxations by the learned potential": 528, "constitutions ranked by DFT": 25, "forms that DFT began to relax": 11}, "other_forms": [{"form": "[Ru(NO₃)(H₂O)₄]⁺", "spin": "singlet", "shape": "octahedral", "donors": {"O of NO₃": 2, "H₂O": 4}, "free_energy_above_it_with_no_outer_waters_kJ_per_mol": {"ωB97M-V": 17.5, "PBE0-D3(BJ)": 16.4, "r²SCAN-D4": 7.4, "LC-ωPBE-D3(BJ)": 19.3}}], "its_clusters_with_outer_waters": [{"hydrogen_bonds_given_to_the_outer_waters": 8, "hydrogen_bonds_taken_from_them": 4, "ωB97M-V_charge_on_them_e": 0.42, "B3LYP-D4_bonds_to_the_centre_Å": {"O of NO₃": [2.088], "H₂O": [2.134, 2.135, 2.141, 2.141, 2.149]}, "ωB97M-V_chemical_potential_less_that_with_no_outer_waters_kJ_per_mol": -27.3}]}, {"species": "NO₃⁻", "spin": "singlet", "ωB97M-V_most_negative_donor's_charge_e": -0.6, "ωB97M-V_levels_eV": {"highest filled": -9.76, "lowest empty": 1.329}, "ωB97M-V_dipole_D": 0.0, "ωB97M-V_SMD_solvation_energy_kJ_per_mol": -255.6, "CCSD_T1_diagnostic": 0.0188, "B3LYP-D4_zero_point_energy_kJ_per_mol": 36.6, "symmetry_number": 6, "searched": {"relaxations by the learned potential": 132, "constitutions ranked by DFT": 1, "forms that DFT began to relax": 1}, "its_clusters_with_outer_waters": [{"hydrogen_bonds_given_to_the_outer_waters": 0, "hydrogen_bonds_taken_from_them": 5, "ωB97M-V_charge_on_them_e": -0.22, "ωB97M-V_chemical_potential_less_that_with_no_outer_waters_kJ_per_mol": 8.0}, {"hydrogen_bonds_given_to_the_outer_waters": 0, "hydrogen_bonds_taken_from_them": 5, "ωB97M-V_charge_on_them_e": -0.22, "ωB97M-V_chemical_potential_less_that_with_no_outer_waters_kJ_per_mol": 6.3}, {"hydrogen_bonds_given_to_the_outer_waters": 0, "hydrogen_bonds_taken_from_them": 6, "ωB97M-V_charge_on_them_e": -0.24, "ωB97M-V_chemical_potential_less_that_with_no_outer_waters_kJ_per_mol": 8.5}]}, {"species": "[Ru(NO₃)₂(H₂O)₄]", "spin": "singlet", "spins_tried": ["singlet"], "coordination_number": 6, "shape": "octahedral", "opposite_each_other": ["H₂O and H₂O", "H₂O and O of NO₃", "H₂O and O of NO₃"], "bonds_to_the_centre": [{"donor": "O of NO₃", "B3LYP-D4_lengths_Å": [2.07, 2.07], "ωB97M-V_bond_orders": [0.34, 0.34]}, {"donor": "H₂O", "B3LYP-D4_lengths_Å": [2.131, 2.131, 2.135, 2.139], "ωB97M-V_bond_orders": [0.3, 0.3, 0.28, 0.28]}], "ωB97M-V_charges_e": {"Ru": 0.91, "NO₃, on average": -0.74, "H₂O, on average": 0.14}, "most_positive_proton": {"on": "O", "ωB97M-V_charge_e": 0.436, "B3LYP-D4_bond_length_Å": 0.972}, "ωB97M-V_levels_eV": {"highest filled": -8.028, "lowest empty": 0.58}, "ωB97M-V_dipole_D": 16.8, "ωB97M-V_SMD_solvation_energy_kJ_per_mol": -159.9, "CCSD_T1_diagnostic": 0.0175, "B3LYP-D4_zero_point_energy_kJ_per_mol": 352.5, "symmetry_number": 2, "searched": {"relaxations by the learned potential": 264, "constitutions ranked by DFT": 12, "forms that DFT began to relax": 9}, "other_forms": [{"form": "[Ru(NO₃)₂(H₂O)₃]", "spin": "singlet", "shape": "octahedral", "donors": {"O of NO₃": 3, "H₂O": 3}, "free_energy_above_it_with_no_outer_waters_kJ_per_mol": {"ωB97M-V": 16.0, "PBE0-D3(BJ)": 17.6, "r²SCAN-D4": 12.3, "LC-ωPBE-D3(BJ)": 17.8}}], "B3LYP-D4_harmonic_wavenumbers_cm⁻¹": "16 25 45 52 71 121 126 139 140 144 147 182 185 220 231 242 247 296 302 332 337 381 388 399 407 570 578 681 697 702 708 736 740 777 780 786 787 830 838 1070 1071 1304 1325 1449 1452 1575 1578 1596 1601 3460 3472 3727 3729 3770 3771 3797 3798", "B3LYP-D4_atoms_Å": "Ru 0.000 0.000 0.000; O 0.104 0.547 -1.994; N -0.823 0.510 -2.874; O -1.976 0.142 -2.565; O -0.539 0.851 -4.029; O 0.204 -2.001 -0.489; N 1.275 -2.648 -0.752; O 2.386 -2.079 -0.704; O 1.171 -3.844 -1.051; O -0.416 2.013 0.577; O -2.095 -0.388 0.046; O 2.081 0.451 0.068; O 0.060 -0.523 2.073; H 0.119 2.676 0.109; H 2.346 1.144 -0.559; H -0.268 0.188 2.650; H -2.306 -1.300 0.308; H -1.339 2.269 0.409; H -2.343 -0.309 -0.904; H 0.960 -0.710 2.393; H 2.484 -0.387 -0.258", "its_clusters_with_outer_waters": [{"hydrogen_bonds_given_to_the_outer_waters": 6, "hydrogen_bonds_taken_from_them": 7, "ωB97M-V_charge_on_them_e": 0.17, "B3LYP-D4_bonds_to_the_centre_Å": {"O of NO₃": [2.068, 2.08], "H₂O": [2.121, 2.136, 2.142, 2.145]}, "ωB97M-V_chemical_potential_less_that_with_no_outer_waters_kJ_per_mol": -16.5}], "the_first_cluster's_B3LYP-D4_atoms_Å": "Ru 0.000 0.000 0.000; O -0.310 0.237 -2.031; N -1.276 -0.201 -2.730; O -2.289 -0.681 -2.204; O -1.157 -0.123 -3.976; O -0.145 -2.065 -0.207; N 0.754 -2.906 -0.532; O 1.945 -2.538 -0.677; O 0.422 -4.087 -0.690; O -0.048 2.116 0.290; O -2.076 -0.123 0.513; O 2.056 0.143 -0.501; O 0.550 -0.234 2.060; H 0.156 2.655 -0.529; H 2.201 0.671 -1.344; H 0.882 0.618 2.425; H -2.202 -0.637 1.355; H -0.952 2.397 0.603; H -2.526 -0.582 -0.220; H 1.317 -0.879 2.141; H 2.302 -0.789 -0.687; O -1.584 2.016 3.859; H -1.653 2.729 4.512; H -0.629 1.913 3.709; O 1.517 2.327 2.496; H 1.329 3.055 3.106; H 0.959 2.484 1.695; O -2.509 2.518 1.285; H -2.256 2.414 2.232; H -2.655 1.597 0.985; O 2.568 -1.946 2.181; H 2.639 -2.229 1.253; H 3.398 -1.434 2.357; O 1.586 0.367 -4.779; H 1.554 0.827 -5.632; H 0.648 0.238 -4.525; O 4.814 -0.427 2.585; H 4.906 -0.117 3.499; H 4.519 0.366 2.070; O 0.546 3.467 -1.909; H 1.298 2.900 -2.221; H 0.936 4.335 -1.728; O 3.794 1.589 1.029; H 3.163 2.052 1.621; H 3.197 0.995 0.511; O 4.784 2.639 -1.403; H 5.657 2.240 -1.535; H 4.503 2.346 -0.506; O 2.472 1.701 -2.567; H 2.348 1.271 -3.447; H 3.403 1.990 -2.437; O -1.874 -1.183 2.956; H -0.945 -0.876 2.834; H -2.260 -0.541 3.573; O -3.354 -1.063 -5.518; H -2.630 -0.751 -4.936; H -4.061 -1.317 -4.906"}], "run_times": ["a search by a learned potential (OrbMol-v2, with a cheap continuum), with single points by B3LYP-D4 in C-PCM water in PySCF, 3 runs (3 to 23 atoms): 18 to 316 s each on 8 vCPUs (AMD EPYC).", "relaxation of the likeliest forms by B3LYP-D4 in C-PCM water, in PySCF, 3 runs (20 to 21 atoms): 387 to 1,363 s each on 8 vCPUs (AMD EPYC).", "a search by a learned potential (OrbMol-v2, with a cheap continuum), with single points and forces by B3LYP-D4 in C-PCM water in PySCF, 2 runs (23 atoms): 356 to 410 s each on 8 vCPUs (AMD EPYC).", "relaxation of the likeliest forms by B3LYP-D4 in C-PCM water, in PySCF, 2 runs (3 to 4 atoms): 17 to 21 s each on 4 vCPUs (AMD EPYC).", "vibrations by B3LYP-D4 in C-PCM water, in PySCF, 2 runs (3 to 4 atoms): 5 to 14 s each on 4 vCPUs (AMD EPYC, Intel Xeon).", "def2-TZVPD single points in PySCF, in four functionals in SMD water, and in ωB97M-V also in C-PCM and a vacuum, 10 runs (3 to 21 atoms): 11 to 1,136 s each on 4 vCPUs (AMD EPYC, Intel Xeon).", "vibrations by B3LYP-D4 in C-PCM water, in PySCF, 4 runs (17 to 21 atoms): 268 to 684 s each on 16 vCPUs (AMD EPYC).", "a search of outer waters by a learned potential (OrbMol-v2, with a cheap continuum), 5 runs (40 to 57 atoms): 620 to 1,334 s each on 32 vCPUs (AMD EPYC).", "relaxation with outer waters by B3LYP-D4 in C-PCM water, in PySCF, 5 runs (40 to 57 atoms): 320 to 1,835 s each on 16 vCPUs (AMD EPYC, Intel Xeon).", "vibrations with outer waters by B3LYP-D4 in C-PCM water, in PySCF, 9 runs (40 to 57 atoms): 1,091 to 2,109 s each on 32 vCPUs (AMD EPYC, Intel Xeon).", "def2-TZVPD single points in PySCF, in three functionals in SMD water, 2 runs (56 to 57 atoms): 948 to 1,439 s each on 32 vCPUs (AMD EPYC).", "def2-TZVPD single points in PySCF, in three functionals in SMD water, 3 runs (40 atoms): 1,095 to 1,129 s each on 8 vCPUs (Intel Xeon).", "a search by a learned potential (OrbMol-v2, with a cheap continuum), with single points and forces by B3LYP-D4 in C-PCM water in PySCF (24 atoms): 438 s on 16 vCPUs (Intel Xeon)."]}